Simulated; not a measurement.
{"formula": "LaCeMn2Sb2O2", "space_group": "P4mm", "property": "orbital make-up of the electronic states", "method": {"name": "r²SCAN, with Löwdin's projections of the states", "program": "our DFT code", "known_error": "In our tests on 61 crystals, our DFT code and VASP agreed within 0.05 eV on a centre and 1 point on a share nine times in ten, but another choice of orbitals often changes a share by 10 to 60% of itself, and typically moves a centre by 0.1 eV, or by 0.3 for an early metal's d and 0.7 for a metal's p."}, "notes": ["Our DFT code projects the states on free atoms' orbitals, made orthogonal by Löwdin's method, and our own script averages over energy, so counts and shares are approximate.", "A shell's centre is the mean energy of the middle 80% of its filled states, over all its element's atoms, and its marks are the means around their 10% and 90% points. Its count includes its share of the bonds, so a formally empty shell has one too.", "What a shell has below the lowest energy that is counted, as in the 2s bands of N, O and F, is left out, so its count can be short.", "Energies are from the valence-band top, and states are counted down to −12 eV, or −17 for Sb 5s. A shell may have gaps between its marks, so its centre is a mean and needn't be a level. Weight in a distant band can pull a mark far out, and the centre too.", "The shares of the highest filled and the lowest empty state are means over any states that are degenerate with them. Those within 0.3 eV can differ, since a flatter band nearby can outweigh that state.", "The rest of the states lies in shells that aren't named, such as most elements' outer s, or in no orbital, as between the atoms. Most metals' empty p shells aren't projected on, so their neighbours' counts and shares take in part of that weight.", "The d shells of La and Ce are wide enough to take in part of the neighbours' states, so their weight in the filled states can be too high.", "The f shell of La is empty in the free atom, so its count is mixed in from other states, and its weight in the filled states depends much on the projection.", "These states are calculated without spin–orbit coupling, which would split Ce 4f and Sb 5p.", "The remaining notes are on the crystal's structure and ground state.", "r²SCAN leaves the 4f electron of trivalent Ce at the Fermi level, which can make an insulator a metal. A partly filled 4f shell has several states in r²SCAN, and a calculation can end in one that is up to 0.1 eV per atom above the lowest.", "Beside the open 4f shell of trivalent Ce, Eu or Yb, the gap in r²SCAN usually opens at the 4f levels, and was 4 to 8 times too narrow in our tests on five oxides.", "r²SCAN can choose the wrong magnetic order, or give one to a crystal that really has none."], "caution": "The crystal's structure or ground state is in some doubt; see the notes after the results.", "structure": {"cell": {"a": 4.229, "c": 9.557}, "sites": [["La", "1a", 0, 0, 0], ["Ce", "1b", 0.5, 0.5, 0.2368], ["Mn", "2c", 0.5, 0, 0.6168], ["Sb", "1a", 0, 0, 0.4375], ["Sb", "1b", 0.5, 0.5, 0.7965], ["O", "2c", 0.5, 0, 0.1206]], "relaxed_in": "r²SCAN", "starting_structure": "a calculated one from the Open Quantum Materials Database"}, "values": {"filled_shells": {"La 5d": {"electrons_per_atom": 1.4, "centre_eV": -4.59, "lower_mark_eV": -6.7, "upper_mark_eV": -2.1}, "La 4f": {"electrons_per_atom": 0.2, "centre_eV": -3.71, "lower_mark_eV": -5.1, "upper_mark_eV": -1.5}, "Ce 5d": {"electrons_per_atom": 1.4, "centre_eV": -4.6, "lower_mark_eV": -6.7, "upper_mark_eV": -2.1}, "Ce 4f": {"electrons_per_atom": 1.2, "centre_eV": -0.47, "lower_mark_eV": -3.8, "upper_mark_eV": -0.1}, "Mn 3d": {"electrons_per_atom": 5.5, "centre_eV": -3.69, "lower_mark_eV": -4.6, "upper_mark_eV": -1.7}, "Sb 5s": {"electrons_per_atom": 1.6, "centre_eV": -9.88, "lower_mark_eV": -10.5, "upper_mark_eV": -6.7}, "Sb 5p": {"electrons_per_atom": 4.2, "centre_eV": -2.89, "lower_mark_eV": -5.0, "upper_mark_eV": -1.3}, "O 2p": {"electrons_per_atom": 4.7, "centre_eV": -4.59, "lower_mark_eV": -5.3, "upper_mark_eV": -3.6}}, "shares_within_0.3_eV_of_the_valence_band_top_percent": {"Ce 4f": 95, "Mn 3d": 2, "O 2p": 1, "Ce 5d": 1, "Sb 5p": 1}, "shares_within_0.3_eV_of_the_conduction_band_bottom_percent": {"Mn 3d": 61, "Ce 5d": 8, "La 5d": 7, "Ce 4f": 3, "Sb 5p": 2, "O 2p": 1, "La 4f": 1, "the rest": 18}, "shares_of_the_highest_filled_state_percent": {"Ce 4f": 86, "Sb 5p": 6, "Mn 3d": 4, "O 2p": 3}, "shares_of_the_lowest_empty_state_percent": {"Mn 3d": 56, "Ce 5d": 17, "O 2p": 3, "La 5d": 2, "La 4f": 1, "the rest": 21}, "other_spins_edge_below_the_valence_band_top_eV": 0.45, "other_spins_edge_above_the_conduction_band_bottom_eV": 0.03, "top_and_bottom_have_opposite_spins": false}, "ground_state": {"method": "r²SCAN", "program": "our DFT code", "energy_above_hull_meV_per_atom": 0, "magnetic_order": "ferrimagnetic", "kind_of_order_is_decided_in_this_method": false}, "notes_on_the_results": {"notes": ["The remaining notes are on the crystal's structure and ground state.", "The magnetic order is undecided, since most of the net moment is that of Ce spins, alone or in chains or layers, on which the other spins' couplings largely cancel, and no order was obtained that differs only in that these alternate.", "In its magnetic order, a distortion shifts atoms by up to 0.01 Å, which is averaged out in the structure that is given."]}, "run_times": {"this_property": ["Our DFT code, r²SCAN single point with density of states (8 atoms, 147 k-points, 1,014-point k-mesh for the density of states, spin-polarised): 61 s on 16 vCPUs (Intel Xeon)."]}}